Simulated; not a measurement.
{"property": "capture of carriers at a defect's level", "host": "monoclinic HfO₂", "formula": "HfO2", "space_group": "P2_1/c", "defect": "a vacancy of Hf next to a vacancy of O", "symbol": "v_Hf–v_O", "level": "(-2/-3)", "lies_on": "site 2 of O's 2 kinds (3 Hf at a mean 2.08 Å in the crystal)", "method": "Every value is calculated by DFT, and not measured, in our plane-wave PAW DFT code. Each is under its method's name: the screened hybrid HSE06; DD-r²SCAN, which is r²SCAN with a share of 1/ε∞ = 0.22 of unscreened exact exchange; the middle-range hybrid HISS; or plain r²SCAN, whose gap is too narrow. The cell has 144 sites, on r²SCAN's lattice, with one mean-value k-point and smooth cutoffs centred on 510 eV (HSE06 and HISS) and 540 eV (DD-r²SCAN and r²SCAN). Each charge's start came from a search of many sites, shapes and spins in r²SCAN and HSE06, on an earlier build. HSE06 relaxed those starts. To find two states that a downhill path joins, one charge's structure is then given the other charge and relaxed. Each method relaxed both states at those spins, and followed each along the line through the minima, with closed shells kept unpolarised. Lower electronic states were searched for at both minima's structures, and not at the other points. The points take a looser SCF tolerance than the default, which moved a test's energy by under 0.2 meV. Where the carrier leaves its orbital on the defect, the difference of the two curves is extended as a straight line. Levels have Kumagai and Oba's correction (Phys. Rev. B 89, 195205), and count from that method's own band edges. The ions beyond the cell are added, as a second vibration that a point charge displaces, to the relaxation energies, Huang–Rhys factors, light, barriers and cross-sections. Cross-sections follow Alkauskas, Yan and Van de Walle (Phys. Rev. B 90, 075202), on each method's anharmonic curves. All take HSE06's electron–phonon coupling with the bands within 26 meV of the edge, uncorrected for the cell's charge, and a point charge's Sommerfeld factor at HSE06's harmonic mean mass. That analysis is by our own code. There is no spin–orbit coupling, dispersion term, vibrational entropy or narrowing of the gap by vibrations.", "lab_check": {"result": "This kind missed most of the marks that were set before it was compared with measurements. Only its levels passed. The figures are HSE06's, mostly for Si, Ge and GaN, and no gate oxide or silicon nitride was checked.", "levels": "Passed in HSE06 and DD-r²SCAN, and missed in the other two. 55 of 57 were found, and missed by 0.13 eV on average (10% of the gap), and by up to 0.67. DD-r²SCAN's missed by 0.13, HISS's by 0.18 and r²SCAN's by 0.28. Differences within a host missed by 0.14 eV, which is 90% of their mean size, though those over 0.2 eV had the right sign in 93% of pairs. The only three in oxides (Ga₂O₃ and ZnO) were all about 0.4 eV too shallow (34 to 71% of their depth). HSE06's gaps of GaN and AlN are 8% too narrow, and the other hybrids' 5 to 16% too wide. Oxides' gaps may be further off.", "relaxation_energies": "Missed. 20 were too large by 0.17 eV on average (53% of the measured mean), as an offset and not a factor, and the other hybrids' were larger still. In GaN about 0.07 eV of that comes from how the measured ones are defined. Changes within a host were good to 28%, and those over 0.1 eV had the right sign in 96% of pairs. Ten phonon energies were 37% too low, largely as they leave out the ions beyond the cell.", "light": "Missed. All 16 energies were too low, by 0.45 eV on average (17%; DD-r²SCAN's missed by 12% and HISS's by 11%) and by up to 1.3 in ZnO, though changes over 0.2 eV within a host all had the right sign. Ten widths in GaN were within 11% on average, but their order was unreliable.", "cross_sections": "Missed badly. 30 of 44 got a value. The 16 that release under three times their relaxation energy were off by a median factor of 10, and by up to 10⁵. The other 14 were off by a median factor of about 6,000, and by up to 10¹⁰ or more, nearly all too low, as were all 7 at attractive centres.", "barriers": "Missed. The cross-sections' own had a value for only 11, which missed by 0.02 eV on average, or as much as their size. Of the 16 classical barriers on the curves, 8 were under 0.1 eV, and the rest were 0.12 to 2.3 eV. So a high barrier or a small cross-section here doesn't show that the real capture is slow."}, "known_error": "A random sample, of 69 levels of 25 defects, was repeated in HSE06 in a cell about twice as large, at one k-point. In gaps over 2 eV the levels moved by 0.3% of the gap on average, the relaxation energies by 1.5% of their mean and the barriers by 5% of theirs. In narrower gaps those were 1.3%, 7% and 27%, the last mostly in a few cases. Cross-sections typically moved under twofold, but at worst by over 10⁵ (in Ge). By the later, fuller set of those repeats, about one in nine distances between the minima, and one in seven Huang–Rhys factors, moved by 10% or more. Searching 26 crossings in all coordinates changed their barriers by about 20% of their mean, and lowered 5 by over 0.1 eV. In a small cell, VASP's HSE06 repeated 172 sums of the two relaxation energies to 0.3% of their mean in the wider gaps, and to 0.5% in the narrower. In one more it ended in another electronic state, and was 55% higher. A barrier that rests on an extended curve is rough. Searching 61 defects again, with three times the random moves, found a lower state at 7 of their 183 stable charges (4%).", "definitions": "Q is the mass-weighted distance along the straight line from the higher charge's minimum (x = 0) to the lower's (x = 1). A charge's relaxation energy is its energy at the other's structure above its own minimum. Its phonon energy is from the cell's curvature along Q about that minimum, and its Huang–Rhys factor counts the phonons in its relaxation. A barrier on the curves is the least classical energy at which the two states meet, with the carrier at its band's edge. Tunnelling or a crossing off the line can make a real activation energy far lower, and a repulsive centre's field adds to it. Marcus's is (released − λ)²/4λ, for the mean relaxation energy λ, where the two are within twofold. A capture is inverted if it releases more than the final charge's relaxation energy. Light's energies are vertical ones, between the level and that band's edge. They're given where they lie in the gap and both charges keep the carrier on the defect, and don't show that it glows. A width is at half height, for a Gaussian. It takes one vibration along the line for all those in the cell, and so is narrower than they would give wherever soft and stiff ones both take part. A cross-section is for direct capture by many phonons alone, into one final structure, and is the coefficient over √(3kT/m), with the density-of-states mass. It leaves out capture through excited or hydrogen-like states, other vibrations, Auger capture and light, so a real one can be far larger. The carrier is taken to be in its band, though many oxides trap holes by themselves. A host's atom between the sites, with an empty site beside it, has sometimes just swung aside by about 1 Å, with its bonds whole. A small v is a vacancy.", "notes_with_values_in_HSE06_unless_they_name_another_method": ["In this host HSE06 traps a hole with no defect, about 0.11 eV from its band's edge. So a defect binds one only by as much as its level is deeper than that.", "Some of these results are doubtful; see the notes after them."], "band_gap_eV": {"HSE06": 5.72, "DD-r²SCAN": 6.58, "HISS": 6.58, "r²SCAN": 4.59}, "level_above_valence_band_eV": {"HSE06": 4.99, "DD-r²SCAN": 5.38, "HISS": 5.61, "r²SCAN": 4.14}, "distance_between_the_minima_u½Å": {"HSE06": 3.51, "DD-r²SCAN": 3.53, "HISS": 3.56, "r²SCAN": 3.45}, "longest_move_of_an_atom_Å": {"HSE06": 0.17, "DD-r²SCAN": 0.17, "HISS": 0.18, "r²SCAN": 0.17}, "part_of_each_relaxation_energy_from_ions_beyond_the_cell_eV": 0.28, "states": [{"charge": -2, "net_spin_μB": 0, "structure_in_HSE06": "A 7-fold site of Hf is empty. A 3-fold site of O is empty. The two empty sites are 2.04 Å apart.", "relaxation_energy_eV": {"HSE06": 1.21, "DD-r²SCAN": 1.26, "HISS": 1.31, "r²SCAN": 1.15}, "phonon_energy_meV": {"HSE06": 25, "DD-r²SCAN": 26, "HISS": 26, "r²SCAN": 25}, "Huang_Rhys_factor": {"HSE06": 40.0, "DD-r²SCAN": 41.0, "HISS": 43.0, "r²SCAN": 38.0}}, {"charge": -3, "net_spin_μB": 1, "structure_in_HSE06": "A 7-fold site of Hf is empty. A 3-fold site of O is empty. The two empty sites are 2.04 Å apart.", "relaxation_energy_eV": {"HSE06": 1.11, "DD-r²SCAN": 1.17, "HISS": 1.21, "r²SCAN": 1.03}, "phonon_energy_meV": {"HSE06": 24, "DD-r²SCAN": 25, "HISS": 25, "r²SCAN": 24}, "Huang_Rhys_factor": {"HSE06": 37.0, "DD-r²SCAN": 39.0, "HISS": 40.0, "r²SCAN": 35.0}}], "electron_capture": {"reaction": "v_Hf–v_O(-2) + e⁻ → v_Hf–v_O(-3)", "centre": "repulsive", "energy_released_eV": {"HSE06": 0.73, "DD-r²SCAN": 1.2, "HISS": 0.96, "r²SCAN": 0.44}, "barrier_on_the_curves_eV": {"HSE06": 0.04, "DD-r²SCAN": 0.0, "HISS": 0.01, "r²SCAN": 0.09}, "Marcus's_barrier_eV": {"HSE06": 0.04, "DD-r²SCAN": 0.0, "HISS": 0.02, "r²SCAN": 0.1}, "absorbed_light_that_frees_the_carrier_eV": {"HSE06": 1.94, "DD-r²SCAN": 2.46, "HISS": 2.27, "r²SCAN": 1.59}, "direct_multiphonon_cross_section_at_300_K_cm²": {"HSE06": 2.3e-19, "DD-r²SCAN": 9.8e-19, "HISS": 5.4e-19, "r²SCAN": 2.4e-20}, "its_range_among_the_hybrids_in_decades": 0.6, "in_HSE06": {"coupling_eV_per_u½Å": 0.013, "coupling_taken_at": "v_Hf–v_O(-3)", "Sommerfeld_factor_at_300_K": 0.00016, "coefficient_at_300_K_cm³_per_s": 2.2e-12, "cross_section_cm²": {"150 K": 1.3e-20, "450 K": 8.7e-19}, "its_activation_energy_near_300_K_eV": 0.09}}, "hole_capture": {"reaction": "v_Hf–v_O(-3) + h⁺ → v_Hf–v_O(-2)", "centre": "attractive", "energy_released_eV": {"HSE06": 4.99, "DD-r²SCAN": 5.38, "HISS": 5.61, "r²SCAN": 4.14}, "barrier_on_the_curves_eV": {"HSE06": "over 2.5", "DD-r²SCAN": "over 2.5", "HISS": "over 2.5"}, "Marcus's_barrier_eV": {"HSE06": "over 2.5", "DD-r²SCAN": "over 2.5", "HISS": "over 2.5", "r²SCAN": 2.15}, "emitted_light_eV": {"HSE06": 3.78, "DD-r²SCAN": 4.12, "HISS": 4.3, "r²SCAN": 3.0}, "its_width_at_0_K_eV": {"HSE06": 0.51, "DD-r²SCAN": 0.52, "HISS": 0.53, "r²SCAN": 0.5}, "absorbed_light_that_frees_the_carrier_eV": {"DD-r²SCAN": 6.54}, "doubts_on_the_cross_section": "In HSE06 the capture releases over three times its relaxation energy, where one vibration gives far too little, and other routes usually take over. An attractive centre often captures much faster through its hydrogen-like states.", "direct_multiphonon_cross_section_at_300_K_cm²": {"HSE06": "under 1e-24", "DD-r²SCAN": "under 1e-24", "HISS": "under 1e-24", "r²SCAN": "under 1e-24"}, "in_HSE06": {"coupling_eV_per_u½Å": 0.0092, "coupling_taken_at": "v_Hf–v_O(-2)", "Sommerfeld_factor_at_300_K": 45.0}}, "agreement_between_methods": {"the_level_lies": {"in the gap's upper half": "HSE06, DD-r²SCAN, HISS and r²SCAN"}, "the_lower_barrier_on_the_curves_is": {"the electron's": "HSE06, DD-r²SCAN, HISS and r²SCAN"}, "the_electron's_capture_is": {"not inverted": "HSE06, HISS and r²SCAN", "inverted": "DD-r²SCAN"}, "the_hole's_capture_is": {"inverted": "HSE06, DD-r²SCAN, HISS and r²SCAN"}, "range_of_λ_among_the_hybrids_as_percent_of_its_mean": 8}, "atoms_in_HSE06": {"orbital_that_takes_the_carrier": "By Löwdin's projections at x = 0.5 and one k-point, which can make like atoms differ, it has 44% on Hf1 (mostly d) and 32% on Hf2 (mostly d), and 4% on the half of the atoms that is furthest from the defect.", "bonds_and_near_distances_that_change_most_Å_from_-2_to_-3": ["Hf2–Hf1 3.648 → 3.374", "Hf1–O12 2.122 → 2.239", "O2–O4 4.080 → 4.196", "Hf4–O5 2.161 → 2.049", "Hf1–O10 2.020 → 2.109", "Hf2–O11 2.161 → 2.245", "Hf2–O13 2.034 → 2.117", "O1–O4 4.167 → 4.245", "Hf3–O14 2.515 → 2.471"], "shortest_distances_between_a_vacancy's_neighbours_Å": ["O–O 2.74 → 2.74 (2.53 in the perfect crystal)", "O–O 2.73 → 2.77 (2.57 in the perfect crystal)", "O–O 2.79 → 2.79 (2.57 in the perfect crystal)", "O–O 2.88 → 2.87 (2.65 in the perfect crystal)", "O–O 2.96 → 2.95 (2.65 in the perfect crystal)", "O–O 2.98 → 2.99 (2.73 in the perfect crystal)"], "columns": "atom | place at x = 0, in Å from the defect's middle | move to x = 1, in Å | moments at x = 0 and 1, in μB | Bader charges likewise", "nearest_atoms": ["O1 | 1.31 -1.77 0.55 | -0.03 -0.06 0.04 | 0.00 0.01 | -1.28 -1.28", "O2 | 0.26 0.13 2.20 | -0.05 -0.09 0.12 | 0.00 0.01 | -1.30 -1.30", "Hf1 | 2.49 1.91 -0.03 | -0.14 -0.05 -0.06 | 0.00 0.40 | 2.71 2.38", "Hf2 | -0.26 1.44 -2.38 | 0.07 -0.04 0.11 | 0.00 0.32 | 2.72 2.52", "O3 | -1.33 -2.35 -1.19 | 0.01 0.00 -0.01 | 0.00 0.00 | -1.33 -1.34", "O4 | -1.67 0.41 -1.38 | -0.07 -0.01 0.00 | 0.00 0.02 | -1.36 -1.38", "O5 | 1.51 2.38 -1.82 | 0.05 0.10 -0.13 | 0.00 0.04 | -1.39 -1.41", "O6 | -1.82 -2.43 1.64 | 0.01 -0.01 -0.01 | 0.00 0.00 | -1.34 -1.34", "O7 | -2.37 0.49 1.49 | 0.00 0.01 0.00 | 0.00 0.00 | -1.36 -1.36", "O8 | 1.11 3.21 0.68 | 0.01 0.08 -0.03 | 0.00 0.01 | -1.37 -1.38", "O9 | 0.99 -0.09 -2.92 | 0.02 -0.01 -0.02 | 0.00 0.01 | -1.37 -1.38", "Hf3 | 1.71 -1.14 2.38 | 0.01 -0.01 0.01 | 0.00 0.01 | 2.73 2.73", "O10 | 3.89 2.97 -1.03 | -0.02 -0.01 -0.02 | 0.00 0.01 | -1.39 -1.41", "O11 | -1.28 0.37 -3.96 | 0.01 -0.02 0.02 | 0.00 0.01 | -1.40 -1.41", "O12 | 3.48 2.91 1.56 | -0.03 -0.01 0.00 | 0.00 0.01 | -1.40 -1.41", "O13 | -0.84 2.88 -3.70 | 0.03 -0.01 0.04 | 0.00 0.01 | -1.40 -1.41", "Hf4 | 2.70 3.98 -2.67 | 0.03 0.02 -0.02 | 0.00 0.01 | 2.77 2.75", "O14 | 3.02 -2.28 4.19 | -0.01 0.02 -0.01 | 0.00 0.00 | -1.41 -1.42"]}, "curves_in_HSE06": {"columns": "x | Q in u½Å | the cell's energy in eV above its own minimum, of v_Hf–v_O(-2) | of v_Hf–v_O(-3). Brackets mark a point that the curve leaves out, as one charge's electrons are changing their state there or before it, and a dash one that wasn't obtained.", "points": ["-1.62 | -5.69 | 2.606 | –", "-1.20 | -4.21 | 1.405 | –", "-0.79 | -2.77 | 0.604 | –", "-0.39 | -1.35 | 0.142 | (1.388)", "0.00 | 0.00 | 0.000 | 0.827", "0.25 | 0.88 | 0.059 | 0.474", "0.50 | 1.76 | 0.234 | 0.214", "0.75 | 2.63 | 0.525 | 0.054", "1.00 | 3.51 | 0.930 | 0.000", "1.40 | 4.92 | 1.819 | 0.146", "1.81 | 6.36 | 3.027 | 0.609", "2.22 | 7.80 | 4.533 | 1.410", "2.64 | 9.27 | 6.386 | 2.612"]}, "host_crystal": {"primitive_cell_Å": ["5.1136 0.0000 -0.0068", "0.0000 5.1816 0.0000", "-0.8647 0.0000 5.2237"], "supercell_matrix": [[-1, 2, -1], [1, 2, 1], [2, -1, -1]], "nearest_image_Å": 12.4, "means_over_directions_in_r²SCAN": {"optical_permittivity": 4.55, "static_permittivity": 17.6, "mean_longitudinal_optical_phonon_meV": 83}, "masses_of_one_band_and_valley_in_HSE06": {"electron": {"density_of_states": 1.6, "harmonic_mean": 1.3}, "hole": {"density_of_states": 3.1, "harmonic_mean": 2.7}}}, "notes_on_the_results": {"notes_with_values_in_HSE06_unless_they_name_another_method": ["This v_Hf–v_O(-2) lies 0.17 eV above the lowest that was found at that charge, and so is metastable. The level between the two charges' lowest states is at 5.17 eV from the valence band's edge."]}, "run_times": ["HSE06 relaxation and search for lower electronic states in our DFT code, 4 runs (142 atoms): 27 to 43 s each on one H100.", "HSE06 in our DFT code: both charges' relaxations, the points of both curves, and the searches for lower electronic states (142 atoms): 197 s on one H100.", "HSE06 relaxation of the perfect supercell, and band edges in the primitive cell, in our DFT code (144 atoms): 19 s on one H200.", "HSE06 electron–phonon couplings with the band edges in our DFT code (142 atoms): 158 s on one H100.", "DD-r²SCAN in our DFT code: both charges' relaxations, the points of both curves, and the searches for lower electronic states (142 atoms): 262 s on one H100.", "DD-r²SCAN relaxation of the perfect supercell, and band edges in the primitive cell, in our DFT code (144 atoms): 17 s on one H200.", "HISS in our DFT code: both charges' relaxations, the points of both curves, and the searches for lower electronic states (142 atoms): 266 s on one H100.", "HISS relaxation of the perfect supercell, and band edges in the primitive cell, in our DFT code (144 atoms): 49 s on one H200.", "r²SCAN in our DFT code: both charges' relaxations, the points of both curves, and the searches for lower electronic states (142 atoms): 1,250 s on 32 vCPUs (Intel Xeon).", "r²SCAN relaxation of the perfect supercell, and band edges in the primitive cell, in our DFT code (144 atoms): 20 s on 32 vCPUs (AMD EPYC)."]}